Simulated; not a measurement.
{"formula": "Cs2Zn3SiP4", "space_group": "C222", "property": "refractive index and optical absorption", "method": {"name": "r²SCAN by independent particles, moved to HSE06's gap, without excitons, local fields, phonons or spin–orbit coupling", "program": "dft", "known_error": "In our tests on 54 crystals with direct gaps over 1.2 eV, it missed the refractive index measured below the gap by 3% on average, while Abbe numbers were about a quarter too high, and absorption near the edge was often only half the measured."}, "notes": ["The onsets share the error of HSE06's gap. In our tests on 150 semiconductors to which it gave 1 to 4 eV, HSE06 missed the measured gap by 0.3 eV on average, and was up to about 1 eV too narrow in ionic ones."], "caution": "Some of these results are doubtful; see the notes after them.", "structure": {"cell": {"a": 5.652, "b": 14.994, "c": 5.641}, "sites": [["Cs", "4k", 0.25, 0.25, 0.2417], ["Zn", "2a", 0, 0, 0], ["Zn", "2b", 0, 0.5, 0], ["Zn", "2c", 0.5, 0, 0.5], ["Si", "2d", 0, 0, 0.5], ["P", "8l", 0.2316, 0.092, 0.731]], "relaxed_in": "r²SCAN", "starting_structure": "a calculated one, made by putting other elements into a structure from the Materials Project or the Crystallography Open Database and relaxing it with the learned potential PET-OMat"}, "values": {"refractive_index_at_long_wavelengths": 2.7, "electronic_permittivity": 7.28, "refractive_index_at_589_nm": 2.96, "refractive_index_at_589_nm_by_polarisation": {"along a": 3.1, "along b": 2.67, "along c": 3.09}, "birefringence_at_long_wavelengths": 0.277, "birefringence_at_589_nm": 0.431, "abbe_number": null, "onset_of_direct_absorption_at_1_per_μm_eV": 2.29, "onset_above_band_gap_eV": 1.03, "onset_of_direct_absorption_at_10_per_μm_eV": 3.1, "direct_absorption_at_589_nm_per_μm": 0.63, "efficiency_of_an_ideal_solar_cell_0.5_μm_thick_by_direct_absorption_percent": 12.7}, "ground_state": {"method": "r²SCAN", "program": "dft", "energy_above_hull_meV_per_atom": 0, "magnetic_order": "none"}, "notes_on_the_results": {"notes": ["Every transition is moved up by 0.51 eV, which makes the least direct gap 1.27 eV, as in HSE06. That is also its band gap, to within 0.02 eV.", "The transition across r²SCAN's least direct gap, at Γ, is weak: its Kane energy 2|p|²/m is 0.01 eV, as a mean over polarisations (0.04 along a, 0.00 along b and 0.00 along c). The first transition at that point whose mean Kane energy is 1 eV or more lies 2.01 eV higher.", "Direct absorption that is under 1 per μm, but can still matter in a thick piece, begins at the least direct gap of 1.27 eV.", "Some polarisation reaches 1 per μm at 2.22 eV, and at 2.86 eV all of them do, a spread of 0.64 eV. By axis, it is first reached at 2.22 eV along a, 2.86 eV along b and 2.22 eV along c.", "Up to 8 eV, the mean ε₂, smoothed by 0.1 eV, has a peak of 15 at 5.1 eV.", "Light of 589 nm lies above the direct gap, so the index there is the real part of a complex one, which we haven't tested and which can change fast with the wavelength. The mean index rises by 0.2315 from 656 to 486 nm, for an Abbe number of 8.5, which doesn't count, since the crystal absorbs at or near those wavelengths.", "Sunlight (AM1.5G) offers 37.3 mA/cm² above the band gap of 1.26 eV, of which a film 500 nm thick on a mirror, with no reflection at its front, absorbs 14.8. With only the radiative loss of a perfect absorber with that gap, a film's efficiency would be 12.7%.", "The remaining notes are on the crystal's structure and ground state.", "At its size, the gap in r²SCAN is typically 20 to 40% too narrow, by our tests, and can be under half the real one."]}, "run_times": {"this_property": ["HSE06 single point with band energies (10 atoms, 75 k-points, bands at 4 k-points): 13 s on 16 vCPUs (AMD EPYC).", "r²SCAN single point with independent-particle optics (10 atoms, 160 k-points, 80-point k-mesh for the optics, 84 bands, k·p interpolation between the k-points): 1.8 min on 4 vCPUs (Intel Xeon).", "r²SCAN single point with independent-particle optics (10 atoms, 160 k-points, 1 k-point for the optics, 16 empty bands): 44 s on 4 vCPUs (Intel Xeon).", "Together these used 13 vCPU-minutes."]}}